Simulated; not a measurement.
{"formula": "C14H20N6NiS4", "space_group": "P-1", "property": "orbital make-up of the electronic states", "method": {"name": "r²SCAN+rVV10, with Löwdin's projections of the states", "program": "our DFT code", "known_error": "In our tests on 61 crystals, our DFT code and VASP agreed within 0.05 eV on a centre and 1 point on a share nine times in ten, but another choice of orbitals often changes a share by 10 to 60% of itself, and typically moves a centre by 0.1 eV, or by 0.3 for an early metal's d and 0.7 for a metal's p."}, "notes": ["Our DFT code projects the states on free atoms' orbitals, made orthogonal by Löwdin's method, and our own script averages over energy, so counts and shares are approximate.", "A shell's centre is the mean energy of the middle 80% of its filled states, over all its element's atoms, and its marks are the means around their 10% and 90% points. Its count includes its share of the bonds, so a formally empty shell has one too.", "What a shell has below the lowest energy that is counted, as in the 2s bands of N, O and F, is left out, so its count can be short.", "Energies are from the valence-band top, and states are counted down to −12 eV. A shell may have gaps between its marks, so its centre is a mean and needn't be a level. Weight in a distant band can pull a mark far out, and the centre too.", "The shares of the highest filled and the lowest empty state are means over any states that are degenerate with them. Those within 0.3 eV can differ, since a flatter band nearby can outweigh that state.", "The rest of the states lies in shells that aren't named, such as most elements' outer s, or in no orbital, as between the atoms. Most metals' empty p shells aren't projected on, so their neighbours' counts and shares take in part of that weight."], "caution": "The crystal's structure or ground state is in some doubt; see the notes after the results.", "values": {"filled_shells": {"Ni 3d": {"electrons_per_atom": 8.7, "centre_eV": -1.94, "lower_mark_eV": -4.2, "upper_mark_eV": -0.7}, "C 2p": {"electrons_per_atom": 2.6, "centre_eV": -6.47, "lower_mark_eV": -9.9, "upper_mark_eV": -3.8}, "N 2p": {"electrons_per_atom": 3.2, "centre_eV": -5.56, "lower_mark_eV": -9.1, "upper_mark_eV": -3.6}, "H 1s": {"electrons_per_atom": 0.6, "centre_eV": -6.61, "lower_mark_eV": -9.4, "upper_mark_eV": -5.5}, "S 3p": {"electrons_per_atom": 4.3, "centre_eV": -3.55, "lower_mark_eV": -7.0, "upper_mark_eV": -1.2}}, "shares_within_0.3_eV_of_the_valence_band_top_percent": {"S 3p": 50, "Ni 3d": 34, "C 2p": 9, "N 2p": 4, "the rest": 2}, "shares_within_0.3_eV_of_the_conduction_band_bottom_percent": {"S 3p": 30, "C 2p": 26, "Ni 3d": 22, "N 2p": 16, "H 1s": 1, "the rest": 6}, "shares_of_the_highest_filled_state_percent": {"S 3p": 52, "Ni 3d": 31, "C 2p": 10, "N 2p": 5, "the rest": 1}, "shares_of_the_lowest_empty_state_percent": {"S 3p": 40, "Ni 3d": 39, "C 2p": 6, "N 2p": 6, "the rest": 8}}, "structure": {"cell": {"a": 7.312, "b": 8.394, "c": 9.994, "alpha": 65.17, "beta": 64.55, "gamma": 85.38}, "sites": [["Ni", "1a", 0, 0, 0], ["C", "2i", 0.0513, 0.7038, 0.7111], ["C", "2i", 0.0619, 0.8285, 0.7682], ["C", "2i", 0.1655, 0.9953, 0.6629], ["C", "2i", 0.2699, 0.0508, 0.4923], ["C", "2i", 0.3294, 0.8344, 0.228], ["C", "2i", 0.377, 0.5219, 0.3071], ["C", "2i", 0.3967, 0.7057, 0.0334], ["N", "2i", 0.0398, 0.599, 0.6666], ["N", "2i", 0.2995, 0.6734, 0.2089], ["N", "2i", 0.3576, 0.1021, 0.3509], ["H", "2i", 0.1454, 0.6394, 0.2539], ["H", "2i", 0.2469, 0.806, 0.3569], ["H", "2i", 0.2703, 0.9425, 0.156], ["H", "2i", 0.293, 0.4964, 0.4356], ["H", "2i", 0.3535, 0.4066, 0.2906], ["H", "2i", 0.3417, 0.8209, 0.9651], ["H", "2i", 0.353, 0.5906, 0.0249], ["H", "2i", 0.4918, 0.865, 0.1867], ["H", "2i", 0.4387, 0.2717, 1.0122], ["H", "2i", 0.461, 0.4419, 0.7367], ["S", "2i", 0.0615, 0.2333, 0.0222], ["S", "2i", 0.1719, 0.1458, 0.7383]], "relaxed_in": "r²SCAN+rVV10", "starting_structure": "a measured one from the Crystallography Open Database"}, "ground_state": {"method": "r²SCAN+rVV10", "program": "our DFT code", "energy_above_hull_meV_per_atom": 240, "magnetic_order": "none"}, "notes_on_the_results": {"notes": ["The remaining notes are on the crystal's structure and ground state.", "Its volume ends 6% smaller than in the measured structure from which it began. The calculation leaves out thermal and zero-point expansion.", "In our tests on crystals of molecules, so narrow a gap in r²SCAN+rVV10 was typically 40 to 50% narrower than HSE06's."]}, "run_times": {"this_property": ["Our DFT code, r²SCAN+rVV10 single point with density of states (45 atoms, 48 k-points, 448-point k-mesh for the density of states): 1.9 min on 16 vCPUs (AMD EPYC)."]}}